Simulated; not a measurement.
{"formula": "Na3AsSO3·7H2O", "space_group": "P2_1", "property": "refractive index and optical absorption", "method": {"name": "r²SCAN by independent particles, moved to HSE06's gap, without excitons, local fields, phonons or spin–orbit coupling", "program": "dft", "known_error": "In our tests on 54 crystals with direct gaps over 1.2 eV, it missed the refractive index measured below the gap by 3% on average, while Abbe numbers were about a quarter too high, and absorption near the edge was often only half the measured."}, "notes": ["The remaining notes are on the crystal's structure and ground state.", "The gap in r²SCAN is typically 20 to 30% too narrow, by our tests."], "structure": {"cell": {"a": 6.643, "b": 12.646, "c": 6.913, "beta": 91.45}, "sites": [["Na", "2a", 0.2321, 0, 0.2083], ["Na", "2a", 0.2119, 0.9032, 0.6644], ["Na", "2a", 0.2155, 0.2621, 0.3341], ["H", "2a", 0.0008, 0.3095, 0.6838], ["H", "2a", 0.1216, 0.4144, 0.6528], ["H", "2a", 0.1858, 0.6874, 0.5986], ["H", "2a", 0.1747, 0.1177, 0.6173], ["H", "2a", 0.1909, 0.7022, 0.8253], ["H", "2a", 0.1949, 0.1744, 0.9519], ["H", "2a", 0.3463, 0.5438, 0.5939], ["H", "2a", 0.3164, 0.5141, 0.8168], ["H", "2a", 0.3651, 0.8163, 0.0051], ["H", "2a", 0.4041, 0.098, 0.5693], ["H", "2a", 0.4356, 0.7569, 0.4443], ["H", "2a", 0.4263, 0.1676, 0.0139], ["H", "2a", 0.5365, 0.8688, 0.4019], ["H", "2a", 0.4784, 0.4046, 0.0465], ["As", "2a", 0.1986, 0.6209, 0.2028], ["O", "2a", -0.0071, 0.3807, 0.6227], ["O", "2a", 0.0221, 0.1848, 0.7595], ["O", "2a", 0.1149, 0.7207, 0.7049], ["O", "2a", 0.2655, 0.0802, 0.5275], ["O", "2a", 0.2884, 0.1637, 0.0633], ["O", "2a", 0.3265, 0.6855, 0.0299], ["O", "2a", 0.3382, 0.6307, 0.4131], ["O", "2a", 0.3787, 0.8922, -0.0275], ["O", "2a", 0.3704, 0.4894, 0.6954], ["O", "2a", 0.4928, 0.8215, 0.5038], ["S", "2a", 0.1437, 0.4616, 0.11]], "relaxed_in": "r²SCAN", "starting_structure": "a calculated one from the Materials Project"}, "values": {"refractive_index_at_long_wavelengths": 1.56, "electronic_permittivity": 2.44, "refractive_index_at_589_nm": 1.58, "refractive_index_at_589_nm_by_polarisation": {"at 35° from c": 1.55, "at 33° from a": 1.57, "along b": 1.62}, "birefringence_at_long_wavelengths": 0.055, "birefringence_at_589_nm": 0.061, "abbe_number": 45, "onset_of_direct_absorption_at_1_per_μm_eV": 5.42, "onset_above_band_gap_eV": 0.32, "onset_of_direct_absorption_at_10_per_μm_eV": 6.6, "direct_absorption_at_589_nm_per_μm": 0, "efficiency_of_an_ideal_solar_cell_0.5_μm_thick_by_direct_absorption_percent": 0.0}, "ground_state": {"method": "r²SCAN", "program": "dft", "energy_above_hull_meV_per_atom": 0, "magnetic_order": "none"}, "notes_on_the_results": {"notes": ["Every transition is moved up by 0.90 eV, which makes the least direct gap 5.10 eV, as in HSE06. That is also its band gap.", "The transition across r²SCAN's least direct gap, at Γ, is weak: its Kane energy 2|p|²/m is 0.20 eV, as a mean over polarisations. The first transition at that point whose mean Kane energy is 1 eV or more lies 1.05 eV higher.", "Direct absorption that is under 1 per μm, but can still matter in a thick piece, begins at the least direct gap of 5.10 eV.", "Some polarisation reaches 1 per μm at 5.23 eV, and at 5.88 eV all of them do, a spread of 0.65 eV. The first polarisation lies at 39° from a and the last along b, 90° apart.", "Up to 12 eV, the mean ε₂, smoothed by 0.1 eV, has peaks of 2.4 at 7.1 eV, 2.4 at 8.2 eV and 2.2 at 10.4 eV.", "The onsets share the error of HSE06's gap. In our tests on crystals other than halides to which it gave 4 to 6 eV, HSE06 missed 14 measured band gaps by 0.4 eV on average, nearly always too narrow, and 28 edges of absorption by as much, either way."]}, "run_times": {"this_property": ["HSE06 single point with band energies (58 atoms, 8 k-points, bands at 4 k-points): 33 s on 16 vCPUs (AMD EPYC).", "r²SCAN single point with independent-particle optics (58 atoms, 36 k-points, 18-point k-mesh for the optics, 263 bands, k·p interpolation between the k-points): 60 s on 16 vCPUs (AMD EPYC).", "r²SCAN single point with independent-particle optics (58 atoms, 36 k-points, 1 k-point for the optics, 88 empty bands): 35 s on 16 vCPUs (AMD EPYC).", "Together these used 34 vCPU-minutes."]}}